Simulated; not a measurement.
{"formula": "Pt3Zn5", "space_group": "Cmmm", "property": "relaxed structure and formation energy", "method": {"name": "r²SCAN", "program": "our DFT code", "known_error": "On alloys and other crystals with few anions or none in our tests, it missed measured formation enthalpies by 0.05 eV per atom and volumes by 1.5% on average. Its competing phases and elements may have used any of our builds. Put on one zero, their energies agreed within 0.13 meV per atom in nine of ten, but about one magnetic run in fifty ended in another state."}, "notes": ["A learned potential took the relaxation's first steps, and DFT finished it. No distortion of lower symmetry was looked for, except any that an order of spins or orbitals brings, so the crystal may be unstable against one.", "The values with spin–orbit coupling rest on a further run, with no atom moved. All the others leave it out. In our tests on six compounds, our DFT code and VASP differed by 0.01 eV per atom on average in the coupling's effect on the formation energy.", "The hull is built from a list of measured and predicted phases of these elements, in the same method. Most of those were relaxed by a learned potential and then loosely by DFT, which in a few left the potential's cell as it was.", "In our tests the cohesive energies of 22 transition metals missed by 0.4 eV per atom on average, and a compound carries its elements' errors in proportion.", "The states at the Fermi level are averaged over about 0.1 eV.", "A label such as Pt1 counts that element's sites, in the structure's order.", "The formation energy is relative to fcc Pt and hcp Zn.", "Our list of phases has no other structure of this formula, so none was compared."], "structure": {"cell": {"a": 7.336, "b": 7.667, "c": 4.023}, "sites": [["Pt", "2a", 0, 0, 0], ["Pt", "4h", 0.2853, 0, 0.5], ["Zn", "2b", 0.5, 0, 0], ["Zn", "4e", 0.25, 0.25, 0], ["Zn", "4j", 0, 0.22, 0.5]], "relaxed_in": "r²SCAN", "before_relaxation": {"source": "a calculated one from the Alexandria database", "space_group": "Cmmm", "cell": {"a": 7.389, "b": 7.791, "c": 4.069}, "sites": [["Pt", "2a", 0, 0, 0], ["Pt", "4h", 0.2851, 0, 0.5], ["Zn", "2b", 0.5, 0, 0], ["Zn", "4e", 0.25, 0.25, 0], ["Zn", "4j", 0, 0.2197, 0.5]]}}, "values": {"formation_energy_eV_per_atom": -0.518, "energy_above_hull_meV_per_atom": 29, "cohesive_energy_eV_per_atom": 3.57, "band_gap_eV": 0.0, "states_at_fermi_level_per_eV_per_atom": 0.22, "unenhanced_sommerfeld_coefficient_mJ_per_K2_per_mol_of_atoms": 0.51, "density_g_per_cm3": 13.39, "volume_Å3_per_atom": 14.14, "magnetic_order": "none", "formation_energy_with_spin_orbit_eV_per_atom": -0.493, "band_gap_with_spin_orbit_eV": 0.0, "states_at_fermi_level_with_spin_orbit_per_eV_per_atom": 0.22, "dimensions_of_bonding": 3, "is_polar": false, "nearest_neighbours_Å": {"Pt–Zn": 2.55}, "neighbours": {"Pt1": "8 Zn (4 at 2.63 and 4 at 2.65 Å) and 4 Pt at 2.90 Å [cuboctahedron]", "Pt2": "10 Zn at 2.55 to 2.79 Å and 2 Pt at 2.90 Å", "Zn1": "4 Pt at 2.55 Å and 8 Zn (4 at 2.65 and 4 at 2.94 Å) [cuboctahedron]", "Zn2": "6 Pt (2 at 2.65 and 4 at 2.79 Å) and 6 Zn (2 at 2.65 and 4 at 2.73 Å) [cuboctahedron]", "Zn3": "6 Pt (2 at 2.63, 2 at 2.66 and 2 at 2.69 Å) and 6 Zn (4 at 2.73 and 2 at 2.94 Å)"}, "lowest_mixture_of_other_formulas": [{"formula": "Pt7Zn12", "space_group": "Pbam", "share_of_atoms": 0.95, "formation_energy_eV_per_atom": -0.542, "structure_is_from": "the Materials Project"}, {"formula": "PtZn", "space_group": "P4/mmm", "share_of_atoms": 0.05, "formation_energy_eV_per_atom": -0.632, "structure_is_from": "the Materials Project"}], "energy_above_that_mixture_meV_per_atom": 29}, "notes_on_the_results": {"notes": ["The relaxed crystal is itself among the listed phases, one from Alexandria.", "No lower state came from starting with parallel spins."]}, "run_times": {"relaxation_and_ground_state": ["The learned potential PET-MAD, first guess at the structure, which DFT may not use (8 atoms): 13 s on 4 vCPUs (AMD EPYC).", "Our DFT code, r²SCAN single point, 5 runs (8 atoms): from 8 s (300 k-points, light settings) to 17 s (800 k-points) on 4 vCPUs (AMD EPYC), summing to 60 s.", "Our DFT code, r²SCAN relaxation, 2 runs (8 atoms): 9 s (320 k-points, 7 steps) and 12 s (800 k-points, 4 steps) on 16 vCPUs (AMD EPYC).", "Our DFT code, r²SCAN single point with band energies (8 atoms, 448 k-points, bands at 322 k-points): 14 s on 16 vCPUs (AMD EPYC).", "Our DFT code, r²SCAN single point with density of states (8 atoms, 192 k-points, 1,536-point k-mesh for the density of states): 10 s on 16 vCPUs (AMD EPYC).", "Our DFT code, r²SCAN+SOC single point with density of states (8 atoms, 192 k-points, 1,536-point k-mesh for the density of states): 26 s on 16 vCPUs (AMD EPYC).", "Together these used 24 vCPU-minutes."]}}